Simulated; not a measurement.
{"formula": "Y4V2Zn3C3", "space_group": "C2/c", "property": "electric field gradients and quadrupole couplings", "method": {"name": "r²SCAN", "program": "dft", "known_error": "In our tests on 74 crystals, 83 quadrupole couplings of various elements lay typically 10% from the measured ones, and within 25% four times in five, though small ones can be far off."}, "notes": ["The gradients are for atoms at rest. Vzz is the tensor's principal value of largest size. A coupling is the size of eQVzz/h, for the isotope's tabulated quadrupole moment Q (Stone, IAEA, INDC(NDS)-0833, 2021). A site's number counts its element's sites in the structure's order."], "caution": "Some of these results are doubtful; see the notes after them.", "values": {"sites": {"Y1": {"Vzz_1e21_V_per_m2": -4.09, "asymmetry": 0.3}, "Y2": {"Vzz_1e21_V_per_m2": -3.28, "asymmetry": 0.87}, "V": {"Vzz_1e21_V_per_m2": 4.12, "asymmetry": 0.05, "Vzz_axis": "at 76° to its shortest bond (to C)", "isotope": "51V", "quadrupole_coupling_size_MHz": 5.18, "highest_NQR_line_MHz": 1.11}, "Zn1": {"Vzz_1e21_V_per_m2": 8.6, "asymmetry": 0.2, "isotope": "67Zn", "quadrupole_coupling_size_MHz": 25.4, "highest_NQR_line_MHz": 7.55}, "Zn2": {"Vzz_1e21_V_per_m2": 6.6, "asymmetry": 0.21, "isotope": "67Zn", "quadrupole_coupling_size_MHz": 19.5, "highest_NQR_line_MHz": 5.79}, "C1": {"Vzz_1e21_V_per_m2": -1.56, "asymmetry": 0.12}, "C2": {"Vzz_1e21_V_per_m2": 1.38, "asymmetry": 0.1}}}, "structure": {"cell": {"a": 10.127, "b": 5.889, "c": 14.219, "beta": 105.54}, "sites": [["Y", "8f", 0.1246, 0.0673, 0.1069], ["Y", "8f", 0.2026, 0.0909, 0.3932], ["V", "8f", 0.0676, 0.4083, 0.9371], ["Zn", "4e", 0, 0.8192, 0.25], ["Zn", "8f", 0.1163, 0.462, 0.243], ["C", "4c", 0.25, 0.25, 0], ["C", "8f", 0.0696, 0.2901, 0.4997]], "relaxed_in": "r²SCAN", "starting_structure": "a calculated one from the Open Quantum Materials Database"}, "ground_state": {"method": "r²SCAN", "program": "dft", "energy_above_hull_meV_per_atom": 92, "magnetic_order": "none"}, "notes_on_the_results": {"notes": ["Among the atoms of V, Vzz lies along 2 different directions.", "By Löwdin's projections, V's d orbitals hold 3.81 electrons, and dxy + dx²−y² − (dxz + dyz)/2 − dz² is +0.05, with z along the axis of Vzz. These counts move charge from anions to cations, so they compare only between sites with like neighbours, and to about 0.03 electron. A positive imbalance makes Vzz more positive, but uneven p orbitals, which aren't counted, often outweigh it.", "At Y1, Y2, Zn1, Zn2, C1 and C2, a coarser mesh of k-points may change the gradient by up to a quarter, or by 0.04 × 10²¹ V/m² where it is small.", "Where the asymmetry is near 1, Vzz's sign and axis say little."]}, "run_times": {"this_property": ["r²SCAN single point with electric field gradients, 2 runs (24 atoms): 59 s (243 k-points) and 2.0 min (484 k-points) on 16 vCPUs (Intel Xeon).", "r²SCAN single point (24 atoms, 243 k-points): 47 s on 16 vCPUs (Intel Xeon).", "Together these used 60 vCPU-minutes."]}}